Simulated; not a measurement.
{"formula": "V5Mn3", "space_group": "P4/mmm", "property": "magnetic ordering temperature, exchange couplings and magnons", "method": {"name": "r²SCAN linear response, with a classical Monte Carlo", "program": "The DFT code and UppASD 6.0.2"}, "notes": ["The spins are turned slightly, with all the electrons free to relax, and the energy is mapped on E = −Σ J e·e over pairs of unit vectors, so a positive J favours parallel spins.", "The response is on a k-mesh of 972 points, with 92 empty bands and a smearing of 0.1 eV.", "The Curie–Weiss temperature is much rougher than an ordering temperature, and can have the wrong sign where couplings compete.", "A coupling's neighbours are the number of such pairs that an atom of its first site has, on average.", "An element's sites are numbered as they come in the structure.", "The remaining notes are on the crystal's structure and ground state.", "r²SCAN can give a metal moments that are too large, or that the real one lacks, and can choose the wrong order.", "r²SCAN's large moments on V made several metals' volumes over 5% too large in our tests."], "structure": {"cell": {"a": 2.924, "c": 11.818}, "sites": [["V", "1a", 0, 0, 0], ["V", "2g", 0, 0, 0.2469], ["V", "2h", 0.5, 0.5, 0.378], ["Mn", "1b", 0, 0, 0.5], ["Mn", "2h", 0.5, 0.5, 0.1243]], "relaxed_in": "r²SCAN", "starting_structure": "a calculated one from the Open Quantum Materials Database"}, "values": {"mean_field_temperature_K": 2610, "curie_weiss_temperature_K": -6130, "model_keeps_the_order": true, "magnon_bandwidth_meV": 927, "mean_spins_with_what_they_induce_μB": {"V1": 1.76, "V2": 1.35, "V3": 1.17, "Mn1": 1.61, "Mn2": 1.88}, "chief_couplings": [{"pair": "V3–Mn1", "distance_Å": 2.52, "neighbours": 4, "spins": "opposed", "J_meV": -88.6}, {"pair": "V2–Mn2", "distance_Å": 2.53, "neighbours": 4, "spins": "opposed", "J_meV": -109.8}, {"pair": "V1–Mn2", "distance_Å": 2.54, "neighbours": 8, "spins": "opposed", "J_meV": -140.3}, {"pair": "V2–V3", "distance_Å": 2.58, "neighbours": 4, "spins": "opposed", "J_meV": -39.2}, {"pair": "V3–V3", "distance_Å": 2.88, "neighbours": 1, "spins": "parallel", "J_meV": -16.8}, {"pair": "V1–V2", "distance_Å": 2.92, "neighbours": 2, "spins": "parallel", "J_meV": -28.3}, {"pair": "Mn2–Mn2", "distance_Å": 2.93, "neighbours": 5, "spins": "parallel", "J_meV": -39.5}, {"pair": "Mn2–Mn2", "distance_Å": 4.14, "neighbours": 8, "spins": "parallel", "J_meV": -24.2}, {"pair": "V1–V1", "distance_Å": 2.92, "neighbours": 4, "spins": "parallel", "J_meV": -43.7}]}, "ground_state": {"method": "r²SCAN", "program": "dft", "energy_above_hull_meV_per_atom": 13, "magnetic_order": "ferrimagnetic"}, "notes_on_the_results": {"notes": ["In this calculation it is a metal.", "All of one atom's couplings add up to: V1 +855, V2 +394, V3 +322, Mn1 +545, Mn2 +716 meV. In such a sum each counts as positive where it favours this order. The model fades them out between 7 and 14 Å, and each sum is of the faded ones, though the chief couplings are given whole. In the model, parallel spins lie 1010 meV per spin above this order, with the structure held.", "In the model this order is stable against every small turn, so no spiral, canting or other order lies lower.", "Near its ordering temperature its more weakly coupled spins have lost most of their order, which loosens the ties among the rest. So that temperature is from a second Monte Carlo, on a larger sample that is shaped for the stiffness left there. It is only an estimate, and may be the temperature at which the order spreads across one of that sample's layers. Pairs with the small moments of V3 carry 31% of the couplings. Such moments change their size as they turn, which the model leaves out, so the temperatures are rough. Couplings that oppose this order cancel 47% of those that favour it. The Monte Carlo's figure is sensitive to errors in that share.", "The magnons are from linear spin-wave theory without anisotropy, and long waves travel at 170 km/s in the fastest direction and 120 in the slowest. The higher magnons would be broadened by the electrons' spin flips."]}, "run_times": {"this_property": ["r²SCAN single point (8 atoms, 243 k-points, spin-polarised, light settings): 9 s on 4 vCPUs (AMD EPYC).", "r²SCAN single point with exchange couplings (8 atoms, 972 k-points, spin-polarised): 29 min on 16 vCPUs (AMD EPYC).", "UppASD, classical Heisenberg Monte Carlo temperature scan with the model's ground state and spin waves (8 spins and 3,696 couplings per cell, supercells of some thousands of spins): 2.4 min on 16 vCPUs (AMD EPYC).", "UppASD, classical Heisenberg Monte Carlo temperature scan on a larger sample (a supercell of some tens of thousands of spins): 9.2 min on 16 vCPUs (AMD EPYC).", "Together these used 11 vCPU-hours."]}}